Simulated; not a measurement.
{"formula": "RbHgZnF6", "space_group": "C2/m", "property": "relaxed structure and formation energy", "method": {"name": "r²SCAN", "program": "dft", "known_error": "On oxides and halides in our tests, it missed measured formation enthalpies by 0.07 eV per atom and volumes by 1% on average. Its competing phases and elements may have used any of our builds. Put on one zero, their energies agreed within 0.13 meV per atom in nine of ten, but about one magnetic run in fifty ended in another state."}, "notes": ["A learned potential took the relaxation's first steps, and DFT finished it. No distortion of lower symmetry was looked for, except any that an order of spins or orbitals brings, so the crystal may be unstable against one.", "The values with spin–orbit coupling rest on a further run, with no atom moved and the spins started along c. All the others leave it out.", "The hull is built from a list of measured and predicted phases of these elements, in the same method. Most of those were relaxed by a learned potential and then loosely by DFT, which in a few left the potential's cell as it was.", "The states at the Fermi level are averaged over about 0.1 eV.", "A label such as Zn1 counts that element's sites, in the structure's order.", "The formation energy is relative to bcc Rb, solid Hg, hcp Zn and F₂ molecules.", "Our list of phases has no other structure of this formula, so none was compared.", "Without a U, r²SCAN can turn an insulating oxide or halide with moments into a metal.", "r²SCAN can give a metal moments that are too large, or that the real one lacks, and can choose the wrong order."], "caution": "Some of these results are doubtful; see the notes after them.", "values": {"formation_energy_eV_per_atom": -2.103, "energy_above_hull_meV_per_atom": 44, "cohesive_energy_eV_per_atom": 2.99, "band_gap_eV": 0.0, "states_at_fermi_level_per_eV_per_atom": 0.27, "unenhanced_sommerfeld_coefficient_mJ_per_K2_per_mol_of_atoms": 0.63, "density_g_per_cm3": 5.0, "volume_Å3_per_atom": 17.19, "magnetic_order": "antiferromagnetic", "kind_of_order_is_decided_in_this_method": false, "net_moment_μB_per_formula_unit": 0.0, "formation_energy_with_spin_orbit_eV_per_atom": -2.104, "band_gap_with_spin_orbit_eV": 0.0, "states_at_fermi_level_with_spin_orbit_per_eV_per_atom": 0.28, "dimensions_of_bonding": 3, "is_polar": false, "nearest_neighbours_Å": {"Zn–F": 1.91, "Hg–F": 2.15, "Rb–F": 3.09}, "neighbours": {"Rb": "11 F at 3.09 to 3.46 Å", "Hg": "6 F (2 at 2.15, 2 at 2.21 and 2 at 2.25 Å) [HgF₆ octahedron, angles 77 to 103°]", "Zn1 and Zn2": "6 F at 1.91 to 1.99 Å [ZnF₆ octahedron, angles 86 to 94°]", "F1": "2 Zn at 1.91 and 1.93 Å (156° apart) and 1 Rb at 3.10 Å", "F2": "2 Hg at 2.25 Å (122° apart) and 2 Rb at 3.26 and 3.33 Å", "F3 and F4": "1 Zn at 1.98 to 1.99 Å, 1 Hg at 2.15 to 2.21 Å (Zn–F–Hg 130°) and 2 Rb at 3.09 to 3.46 Å"}, "shortest_distances_of_other_pairs_Å": {"Zn–Zn": 3.76, "Hg–Zn": 3.76, "Rb–Zn": 3.85, "Hg–Hg": 3.92}, "lowest_mixture_of_other_formulas": [{"formula": "RbHgF4", "space_group": "C2/c", "share_of_atoms": 0.667, "formation_energy_eV_per_atom": -1.924, "structure_is_from": "Alexandria"}, {"formula": "ZnF2", "space_group": "P4_2/mnm", "share_of_atoms": 0.333, "formation_energy_eV_per_atom": -2.591, "structure_is_from": "the Materials Project"}], "energy_above_that_mixture_meV_per_atom": 44}, "structure": {"cell": {"a": 12.826, "b": 7.842, "c": 7.512, "beta": 125.01}, "sites": [["Rb", "4i", 0.3311, 0, 0.5429], ["Hg", "4e", 0.25, 0.25, 0], ["Zn", "2a", 0, 0, 0], ["Zn", "2c", 0, 0, 0.5], ["F", "4i", 0.0372, 0, 0.2852], ["F", "4i", 0.3521, 0, 0.1299], ["F", "8j", 0.1321, 0.1781, 0.6519], ["F", "8j", 0.1327, 0.1805, 0.1086]], "relaxed_in": "r²SCAN", "before_relaxation": {"source": "a calculated one from the Alexandria database", "space_group": "Imma", "cell": {"a": 7.67, "b": 7.854, "c": 10.613}, "sites": [["Rb", "4e", 0, 0.25, 0.5907], ["Hg", "4a", 0, 0, 0], ["Zn", "4c", 0.25, 0.25, 0.25], ["F", "4e", 0, 0.25, 0.2874], ["F", "4e", 0, 0.25, 0.8921], ["F", "16j", 0.231, 0.0676, 0.1178]]}}, "notes_on_the_results": {"notes": ["The crystal's relaxation began in space group Imma with 18 atoms in the primitive cell, and didn't keep that symmetry.", "Through its 6 F, Hg shares corners with 2 Hg (Hg–F–Hg 122°) and 4 Zn. Through its 6 F, each Zn shares corners with 4 Hg and 2 Zn (Zn–F–Zn 156°). That count leaves out Rb.", "The magnetic order is undecided, since the lowest states are too close to rank with confidence.", "Its Fermi level lies about 0.3 eV below a gap of about 3.2 eV, with 4 holes between them for every 36 atoms."]}, "run_times": {"relaxation_and_ground_state": ["The learned potential PET-MAD, first guess at the structure, which DFT may not use (18 atoms): 12 s on 4 vCPUs (Intel Xeon).", "r²SCAN single point, 2 runs (18 atoms): 19 s (108 k-points, light settings) and 25 s (3×3×3 k-mesh, spin-polarised) on 4 vCPUs (Intel Xeon).", "r²SCAN single point, 12 runs (spin-polarised): from 12 s (18 atoms, 128 k-points, light settings) to 1.8 min (36 atoms, 192 k-points) on 16 vCPUs, summing to 6.6 min.", "r²SCAN relaxation, 2 runs (spin-polarised): 28 s (18 atoms, 5×5×5 k-mesh, 7 steps) and 52 s (36 atoms, 64 k-points, 9 steps) on 16 vCPUs (Intel Xeon).", "r²SCAN single point with band energies (36 atoms, 192 k-points, bands at 140 k-points, spin-polarised): 2.6 min on 16 vCPUs (Intel Xeon).", "r²SCAN single point with density of states (36 atoms, 32 k-points, 256-point k-mesh for the density of states, spin-polarised): 45 s on 16 vCPUs (Intel Xeon).", "r²SCAN+SOC single point with density of states (36 atoms, 32 k-points, 256-point k-mesh for the density of states): 3.7 min on 16 vCPUs (Intel Xeon).", "Together these used 4.0 vCPU-hours."]}}